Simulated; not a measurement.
{"what": "The least recoil energy that knocks Si off a surface, as in sputtering and in the ion step of plasma atomic layer etching", "surface": "Si₀.₅Ge₀.₅(100)-(2×1), with one H on each dimer atom, then modified (H replaced by F: 8 in the cell, or 6.5 per nm²)", "kick": "It's given to the Si atom, and not to the ligands that hang on it, along the outward normal.", "series": "Other records change the material, its ending, the modifier, its coverage, the kicked atoms or the angle.", "method": "Born–Oppenheimer molecular dynamics in plane-wave PAW DFT, with r²SCAN in VASP, a cutoff of 400 eV and no dipole correction. It has a shifted 2×2 mesh, Gaussian smearing of 0.08 eV, whose free energy it follows, and the PAW files F, Ge, H and Si.", "search": "The kicked atoms are given one common velocity, and the rest start still, at 0 K. Velocity Verlet moves them on VASP's forces, with no thermostat and a time step that keeps each move under about 0.1 Å. As bonds stretch, the electrons are solved again from spin-polarised starts, and a lower state is taken. A trial near the threshold then goes back to about where that state became the lower. The energy that it still gains is added to the outward motion of the kicked atoms and their ligands. A trial ends once the leading atom has turned back, or has come clear, with whatever it carries, by 2.5 Å more than the covalent radii's sum and at least 4 Å, or by 0.8 Å less once it's over the whole slab and pulled by under 0.2 eV/Å. One that does neither in 1.6 ps or 700 steps, or that nears the slab's next image, counts as not leaving. One that is clear counts as leaving if it has energy to spare. That is its kinetic energy along the normal, less the binding that remains and the numerical drift of the total energy, of which a hot molecule, or one with atoms that weren't kicked, is charged only its rise's share. The binding comes from the slab and the fragment calculated apart, each neutral and as it stands. Kicks are tried until one that takes it off and one that doesn't lie within 6%. That assumes that a stronger kick never does less, which can fail where the atom runs into others or can take them with it. Where that seemed likely, a weaker kick was tried too.", "limits": "This is one site and one direction, and counts only the first flight. What leaves is taken to be neutral, and the electrons stay in their lowest state that was found. Their total spin is free to change, which a real flight may be too quick for, and would then cost more. There are no vibrations, which would spread the threshold, and no spin–orbit coupling, which would lower it for a heavy open-shell atom. It isn't the ion energy at which sputtering begins, since an ion passes on only part of its energy, and that has to be turned outwards.", "check_against_measurements": "Three thresholds in r²SCAN were checked against electron-beam damage. A threshold's largest part is the energy to free an atom, which was checked by 24 elements' cohesive energies, without zero-point or spin–orbit terms. In r²SCAN those are a mean of 0.36 eV (6%) off, and the differences between elements 0.51 eV (25%), of which 94% have the right sign. The three thresholds meet the marks that were set beforehand, and those differences miss theirs, of 20%. Neither check has a surface of this sort, so it's unchecked.", "slab": "F₈Ge₂₈H₁₆Si₂₈, over 122 Å². The slab was cut from the bulk crystal, with 7 atomic layers and an H-capped back. The lowest 2 layers and their H are held. Of the surface before its modification: The alloy is one random arrangement, with each layer half Ge and every dimer Si–Ge, whereas Ge gathers at a real face. The modified layer is the lowest, in r²SCAN+rVV10 in our DFT code, of those that learned potentials proposed after 8,813 trial structures. A plasma leaves a layer that is less ordered, and often thicker. Its lattice is r²SCAN+rVV10's, from our DFT code. Its free atoms were relaxed in r²SCAN in VASP, to a largest force of 0.04 eV/Å.", "threshold_in_r²SCAN": {"eV": 5.4, "between_eV": [5.315, 5.487], "found": "as the middle of those two kicks, to within 1.6%", "the_Si_leaves_just_above_it_as": "SiF₃"}, "the_kicked_atoms": {"about": "In r²SCAN, before the kick. Bonds are judged by distance, up to 1.25 times the covalent radii's sum, but none is counted between a compound's cations, and only one for an H on a non-metal. Bader's charges scatter by about 0.1 e between like atoms, and divide a bond between the host's own atoms unreliably.", "kicked_mass_Da": 28.1, "depth_of_the_Si_under_the_highest_atom_Å": 0.98, "bonds_to_the_rest_Å": {"Si–F": [1.58, 1.58, 1.59], "Si–Ge": [2.37]}, "in_the_way": "Going straight, a kicked Si would pass 1.25 Å from F 77. They're 1.58 Å apart at rest, and their covalent radii sum to 1.68. That atom is carried off too.", "Bader_charges_e": {"the_kicked_Si": 2.53, "mean_of_the_atoms_that_hold_it": {"F": -0.83, "Ge": -0.15}}, "the_slab's_gap_on_these_k_points_eV": 0.48}, "frozen_removal_energy": {"about": "The energy to take the kicked atoms far away with every atom frozen, theirs and the slab's, as single points on the r²SCAN structure. The slab and the free atoms are each neutral, and each the lowest that a few starting spins led to. The other methods start from r²SCAN's electronic states, and only rVV10 has long-range dispersion. Nothing relaxes, so it's more than a desorption energy.", "eV": {"r²SCAN": 18.04, "r²SCAN+rVV10": 18.17, "PBEsol": 17.96, "RPBE": 16.21, "HSE06": 18.15}, "the_methods": "agree that it costs energy", "spread_eV": 1.96, "spread_%_of_r²SCAN's": 10.8, "moments_in_r²SCAN_μB": {"free Si": 2, "the slab that is left": 2.0}}, "trials_in_r²SCAN": [{"kick_eV": 4.388, "outcome": "the Si turned back", "after_fs": 303, "steps_calculated": 99, "highest_rise_of_its_centre_with_any_ligands_still_near_it_Å": 1.27, "gained_by_changes_of_spin_state_eV": 0.05, "drift_of_the_total_energy_%_of_the_kick": 2.4}, {"kick_eV": 4.986, "outcome": "the Si turned back", "after_fs": 233, "steps_calculated": 82, "highest_rise_of_its_centre_with_any_ligands_still_near_it_Å": 1.19, "gained_by_changes_of_spin_state_eV": 0.03, "drift_of_the_total_energy_%_of_the_kick": 4.8}, {"kick_eV": 5.315, "outcome": "the Si turned back", "after_fs": 229, "steps_calculated": 81, "highest_rise_of_its_centre_with_any_ligands_still_near_it_Å": 1.23, "gained_by_changes_of_spin_state_eV": 0.02, "drift_of_the_total_energy_%_of_the_kick": 3.5}, {"kick_eV": 5.487, "outcome": "SiF₃ leaves", "after_fs": 69, "steps_calculated": 31, "highest_rise_of_its_centre_with_any_ligands_still_near_it_Å": 1.17, "kinetic_energy_along_the_normal_eV": 1.01, "binding_that_remains_eV": 0.06, "spare_eV": 0.92, "gained_by_changes_of_spin_state_eV": 0.02, "drift_of_the_total_energy_%_of_the_kick": 1.3}, {"kick_eV": 5.665, "outcome": "SiF₃ leaves", "after_fs": 60, "steps_calculated": 30, "highest_rise_of_its_centre_with_any_ligands_still_near_it_Å": 1.08, "kinetic_energy_along_the_normal_eV": 1.27, "binding_that_remains_eV": 0.06, "spare_eV": 1.18, "gained_by_changes_of_spin_state_eV": 0.03, "drift_of_the_total_energy_%_of_the_kick": 1.6}, {"kick_eV": 7.314, "outcome": "SiF₃ leaves", "after_fs": 45, "steps_calculated": 25, "highest_rise_of_its_centre_with_any_ligands_still_near_it_Å": 1.0, "kinetic_energy_along_the_normal_eV": 2.05, "binding_that_remains_eV": 0.12, "spare_eV": 1.9, "gained_by_changes_of_spin_state_eV": 0.1, "drift_of_the_total_energy_%_of_the_kick": 0.9}, {"kick_eV": 12.19, "outcome": "SiF₃ leaves", "after_fs": 56, "steps_calculated": 39, "highest_rise_of_its_centre_with_any_ligands_still_near_it_Å": 1.61, "kinetic_energy_along_the_normal_eV": 3.19, "binding_that_remains_eV": 0.33, "spare_eV": 2.82, "gained_by_changes_of_spin_state_eV": 0.15, "drift_of_the_total_energy_%_of_the_kick": 0.7}, {"kick_eV": 20.31, "outcome": "SiF₃ leaves, and is so stretched that it may come apart", "after_fs": 50, "steps_calculated": 47, "highest_rise_of_its_centre_with_any_ligands_still_near_it_Å": 1.86, "kinetic_energy_along_the_normal_eV": 5.38, "binding_that_remains_eV": 0.54, "spare_eV": 4.78, "gained_by_changes_of_spin_state_eV": 0.03, "drift_of_the_total_energy_%_of_the_kick": 0.7}, {"kick_eV": 25.56, "outcome": "SiF₃ leaves, and is so stretched that it may come apart", "after_fs": 58, "steps_calculated": 64, "highest_rise_of_its_centre_with_any_ligands_still_near_it_Å": 2.73, "kinetic_energy_along_the_normal_eV": 6.87, "binding_that_remains_eV": 0.36, "spare_eV": 6.45, "gained_by_changes_of_spin_state_eV": 0.04, "drift_of_the_total_energy_%_of_the_kick": 0.5}], "the_slowest_flight_that_left": {"about": "In r²SCAN, after the kick of 5.487 eV. The rise, the kinetic energy and the pull are along the normal, for the centre of mass of the kicked atoms with any ligands that hung on them, less any that have broken away. Their moment is that within the PAW spheres, which hold only part of it.", "columns": ["fs", "rise_Å", "kinetic_energy_eV", "the_cell's_potential_energy_eV", "pull_back_eV_per_Å", "moment_μB"], "rows": [[29.43, 0.54, 1.25, 4.17, 0.76, 0.34], [58.85, 1.01, 1.02, 3.82, 0.13, 0.32]], "hardest_pull_eV_per_Å": 1.47, "at_a_rise_of_Å": 0.15, "as_SiF₃_comes_clear": {"angle_from_the_normal_deg": 3, "kinetic_energy_of_its_sideways_motion_eV": 0.0, "kinetic_energy_of_its_rotation_and_vibration_eV": 1.27, "kinetic_energy_of_the_slab_eV": 0.08, "largest_move_of_an_atom_of_the_slab_Å": 0.23}}, "least_energy_of_a_particle_that_could_give_the_kick": {"about": "By the kinematics of one elastic head-on collision, from the r²SCAN threshold. They hold only for one direct hit from behind the atom, as by an electron that has crossed a thin foil, and aren't thresholds for a plasma's ions.", "an_ion_eV": {"He": 12.4, "Ne": 5.55, "Ar": 5.57, "Kr": 7.18, "Xe": 9.3}, "an_electron_keV": 65.0}, "tests_of_the_method": {"The frozen removal energy in r²SCAN on a Γ-centred 3×3 mesh": {"eV": 18.04, "difference_eV": 0.0, "difference_%": 0.0}}, "structure": {"about": "In Å, with atoms counted from 0.", "cell": [[11.067, 0.0, 0.0], [0.0, 11.067, 0.0], [0.0, 0.0, 26.4]], "symbols": ["Si", "Si", "Ge", "Si", "Ge", "Si", "Ge", "Ge", "Ge", "Si", "Ge", "Si", "Si", "Si", "Ge", "Ge", "H", "H", "H", "H", "H", "H", "H", "H", "H", "H", "H", "H", "H", "H", "H", "H", "Si", "Ge", "Ge", "Si", "Ge", "Si", "Si", "Ge", "Si", "Ge", "Si", "Ge", "Si", "Ge", "Ge", "Si", "Ge", "Si", "Si", "Ge", "Si", "Ge", "Ge", "Si", "Si", "Ge", "Ge", "Ge", "Si", "Si", "Si", "Ge", "Si", "F", "F", "F", "F", "F", "Ge", "Si", "Si", "Ge", "Ge", "Si", "Ge", "F", "F", "F"], "positions": [[8.3, 5.533, 2.959], [0.0, 8.3, 2.959], [8.3, 0.0, 2.959], [0.0, 2.767, 2.959], [2.767, 5.533, 2.959], [5.533, 8.3, 2.959], [2.767, 0.0, 2.959], [5.533, 2.767, 2.959], [9.683, 4.15, 4.343], [1.383, 6.917, 4.343], [9.683, 9.683, 4.343], [1.383, 1.383, 4.343], [4.15, 4.15, 4.343], [6.917, 6.917, 4.343], [4.15, 9.683, 4.343], [6.917, 1.383, 4.343], [7.483, 4.721, 2.046], [9.133, 6.326, 2.044], [0.831, 9.102, 2.049], [10.237, 7.505, 2.044], [7.467, 10.225, 2.018], [9.121, 0.841, 2.006], [10.257, 1.954, 2.036], [0.807, 3.582, 2.037], [3.584, 6.371, 2.0], [1.93, 4.685, 2.029], [6.342, 9.119, 2.042], [4.724, 7.488, 2.036], [1.928, 10.234, 2.017], [3.598, 0.842, 2.015], [6.372, 3.599, 2.017], [4.704, 1.916, 2.021], [0.045, 5.532, 5.702], [2.759, 8.28, 5.752], [11.08, 0.034, 5.771], [2.729, 2.788, 5.685], [5.523, 5.539, 5.729], [8.267, 8.301, 5.69], [5.546, 11.047, 5.714], [8.316, 2.741, 5.806], [1.382, 4.146, 7.095], [4.167, 6.926, 7.235], [1.372, 9.656, 7.097], [4.083, 1.315, 7.038], [6.916, 4.183, 7.095], [9.678, 6.923, 7.024], [6.918, 9.687, 7.15], [9.728, 1.399, 7.219], [2.611, 5.591, 8.602], [5.612, 8.288, 8.63], [2.764, 10.935, 8.462], [5.505, 2.731, 8.419], [8.277, 5.566, 8.387], [11.046, 8.327, 8.5], [8.373, 11.056, 8.621], [0.049, 2.803, 8.519], [4.282, 9.774, 9.903], [6.982, 1.514, 9.953], [9.714, 4.282, 9.857], [-0.551, 6.431, 10.712], [9.667, 9.574, 9.991], [1.438, 1.332, 9.771], [5.167, 0.53, 11.08], [1.625, 7.295, 10.127], [0.019, 11.062, 11.119], [9.936, 3.263, 13.742], [5.334, 0.2, 12.643], [0.887, 10.343, 12.253], [-0.908, 12.128, 11.903], [8.097, 1.461, 13.867], [4.228, 4.313, 9.926], [7.129, 6.961, 9.895], [6.16, 5.184, 11.076], [8.672, 7.948, 11.574], [7.859, 3.422, 11.195], [8.409, 2.954, 13.448], [3.423, 2.232, 10.773], [7.578, 3.884, 14.426], [5.722, 5.547, 12.585], [3.672, 9.007, 11.199]], "held_atoms": [0, 1, 2, 3, 4, 5, 6, 7, 8, 9, 10, 11, 12, 13, 14, 15, 16, 17, 18, 19, 20, 21, 22, 23, 24, 25, 26, 27, 28, 29, 30, 31], "kicked_atoms": [75], "direction_of_the_kick": [0, 0, 1], "moves_of_over_0.2_Å_by_the_end_of_the_trial_at_5.487_eV": {"F 65": [-0.12, 0.1, 0.71], "F 69": [-0.09, 0.06, 0.71], "Ge 74": [0.05, -0.04, 0.23], "Si 75": [0.16, -0.12, 1.96], "F 77": [-0.16, 0.17, 0.92]}}, "run_times": ["r²SCAN relaxation in VASP (80 atoms): 1,202 s on 32 vCPUs (Intel Xeon).", "single point in VASP (r²SCAN), 10 runs (76 to 80 atoms): 91 to 1,389 s each on 32 vCPUs (AMD EPYC, Intel Xeon).", "single points of a free atom or molecule in VASP, in several spin states (r²SCAN), 7 runs (1 to 4 atoms): 33 to 259 s each on 16 vCPUs (AMD EPYC, Intel Xeon).", "a leg of a r²SCAN trajectory in VASP, 20 runs (80 atoms): 1,068 to 7,054 s each on 32 vCPUs (AMD EPYC, Intel Xeon).", "single points in VASP (r²SCAN, r²SCAN+rVV10, PBEsol, RPBE), 2 runs (79 to 80 atoms): 193 to 997 s each on 32 vCPUs (AMD EPYC).", "single points of a free atom or molecule in VASP, in several spin states (r²SCAN, r²SCAN+rVV10, PBEsol, RPBE) (1 atoms): 51 s on 16 vCPUs (AMD EPYC).", "r²SCAN single point in VASP, with Bader's charges by critic2 (80 atoms): 167 s on 32 vCPUs (AMD EPYC).", "single points in VASP (r²SCAN, HSE06), 2 runs (79 to 80 atoms): 1,009 to 3,547 s each on 32 vCPUs (AMD EPYC, Intel Xeon).", "single points of a free atom or molecule in VASP, in several spin states (r²SCAN, HSE06) (1 atoms): 46 s on 16 vCPUs (AMD EPYC)."]}